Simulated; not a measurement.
{"material": "A free film of polar orthorhombic (Pca2₁) ZrO2 with (010) faces, 6 layers of cations thick, in a 1×2 cell, at its crystal's own lattice, bare", "series": ["A free film of polar orthorhombic (Pca2₁) ZrO2 with (010) faces, 6 layers of cations thick, at its crystal's own lattice, bare. What changes is the cell, in which a larger one allows more reconstructions.", "A free film of a compound in the phase polar orthorhombic (Pca2₁) with (010) faces, 6 layers of cations thick, in a 1×2 cell, at its crystal's own lattice, bare. What changes is the compound."], "method": "Plane-wave PAW DFT in VASP 6.6.1, with static nuclei and a 600 eV cutoff, on a neutral periodic film of Zr24O48 with 14 Å of vacuum and a dipole correction. It was cut from the crystal's r²SCAN+rVV10 structure (indexed on a cell of 5.273, 5.062 and 5.085 Å at 90.0°, 90.0° and 90.0°), with a face of 5.085 × 10.546 Å at 90.0°. Energies are on a 2×1 k-mesh that is shifted off Γ. Levels are on a 2×1 one with Γ, which can miss a band's edge, and so are HSE06's energies, as differences from r²SCAN+rVV10's. One-shot HSE06 is HSE06's energy and levels on r²SCAN+rVV10's orbitals, without self-consistency. There is no vibrational energy, substrate or electrode. The learned potential PET-MAD, with an electrostatic term of ours, relaxed 506 arrangements of a face on 1 cut between the layers of cations, with the inside held, and then 38 whole films. It also relaxed 10 starts made from the forms that like films take at another thickness or strain, in a smaller cell or in a like compound. This film comes from such a start. With steps from PET-MAD, r²SCAN+rVV10 relaxed 7 structures, and this is the lowest that keeps the phase. The others ended +0.21, +0.69, +0.80, +0.85, +0.91 and -1.11 eV from it. No larger cell was searched, and no other phase unless this film or a like one fell into it. Every atom was free, with no symmetry. The other functionals' values are single points on that structure and on its crystal's. By our own marks, a film keeps its phase if at most a twentieth of its middle layers' bonds break, as few are new, and as vectors they lie within 0.35 Å of the crystal's on average. A bond that moves by over 1.2 Å counts as broken.", "known_errors": ["r²SCAN+rVV10's bare surface energies, as means over Wulff shapes, against 17 measured on oxides, nearly all by calorimetry on powders: 28% off on average (our mark is 25%), and 7 are too large in size; the changes between them are 79% off (mark 50%), and 37 of 49 go the right way. This missed our marks. The measurements disagree too: monoclinic ZrO2 has 3.45 J/m² by its heat of solution (Radha et al., 2009), and 1.93 by that of adsorbing water (Drazin and Castro, 2015).", "r²SCAN+rVV10's shifts of the outer atoms, against 18 from diffraction on TiO2, Al2O3, MgO and ZnO: 64% off on average (our mark is 40%), and 12 are too large in size; 16 of 18 have the right sign. This missed our marks.", "The crystals' ionisation energies in HSE06, one-shot or self-consistent, against 9 from photoemission on oxides and GaN: 7% off on average (our mark is 10%), and 3 are too large in size; the changes between them are 71% off (mark 50%), and 24 of 27 go the right way. This missed our marks.", "A search with twice the effort, from another seed, found a lower form, by over 0.02 J/m², in 0 of 40 bare films that keep their phase. The largest gain was 0.00 J/m², or 0% of their mean surface energy.", "The records give the forms so found, but a film with no such start may have missed as much.", "In PBEsol, Quantum ESPRESSO's energies for each area differ from VASP's by 1.1% on average, in 82 of our bare films.", "On average over the 319 of our bare ZrO2 films that had both, one-shot HSE06 differs from self-consistent HSE06 by 0.2% in the energy for each area, +0.05 eV (+0.6%) in the ionisation energy and +0.12 eV (+2.4%) in the gap."], "doubts": ["Some of these results are doubtful; see the notes after them."], "thickness_at_the_crystal's_density_nm": 1.52, "r²SCAN+rVV10_phase": "Of the 88 bonds that its middle has as cut, it has broken 4, and it has made 0 new. As vectors they lie 0.27 Å from the crystal's. The coordination there is 6.4. So it passes our marks. It is only metastable, as another film that was found lies 1.11 eV a cell (46 meV per cation) lower in r²SCAN+rVV10, at the same lattice. Of the 80 bonds that that one's middle has as cut, it has broken 18, and it has made 13 new. As vectors they lie 0.82 Å from the crystal's. The coordination there is 6.2. So it has left its phase, as it was cut. Of the compound's crystals that we calculated, each turned and strained to fit, the nearest to its middle is tetragonal (P4₂/nmc), with the atoms a root-mean-square 0.38 Å off, and the next is cubic P-43m (the rhombohedral R3m phase before any strain), at 0.43 Å. That is no close fit.", "energies": {"about": "The film's energy over that of its crystal, for the area of its two faces, so it's their mean.", "excess_energy_J_per_m2": {"r²SCAN+rVV10": 1.973, "r²SCAN": 1.704, "PBEsol": 1.596, "LDA": 1.884, "one-shot HSE06": 1.549, "HSE06": 1.547, "spread_as_percent_of_the_main_value": 22}, "the_compound's_usual_phase": "monoclinic (P2₁/c)", "the_film's_energy_over_that_phase's_crystal_meV_per_cation": {"r²SCAN+rVV10": 585.0, "r²SCAN": 525.2, "PBEsol": 497.5, "LDA": 565.5, "one-shot HSE06": 494.3, "HSE06": 494.0}, "its_own_crystal's_part_of_that_meV_per_cation": {"r²SCAN+rVV10": 34.8, "r²SCAN": 50.0, "PBEsol": 52.3, "LDA": 40.1, "one-shot HSE06": 62.4, "HSE06": 62.7}}, "r²SCAN+rVV10_stress": {"about": "The film's stress beyond its crystal's, as the mean of its two faces. It's positive where a face would shrink, and x is along the cell's first axis.", "excess_stress_N_per_m": {"xx": -1.78, "yy": 2.61, "xy": 0.97}}, "r²SCAN+rVV10_polarisation": {"cations'_mean_shift_against_the_anions_along_x_y_and_the_normal_A": {"in_the_crystal": [-0.289, 0.0, 0.0], "in_the_film's_middle": [-0.219, -0.006, -0.012]}, "about_that_shift": "The film's is the crystal's, plus the mean change in each middle cation's offset from the centre of the 8 anions that are its nearest in the unstrained crystal.", "that_shift_in_the_middle_along_the_crystal's_as_percent_of_it": 76}, "levels_eV": {"the_top's_vacuum_over_the_bottom's": {"r²SCAN+rVV10": -0.16, "r²SCAN": -0.15, "PBEsol": -0.15, "LDA": -0.15, "HSE06": -0.16}, "about_the_edges": "Against the vacuum beside each face. The film's own edges are its last filled and first empty levels, wherever in the film they lie. The crystal's edges are those of the bulk, placed by the mean potential at the middle layers' cations, so they leave out surface states and confinement.", "the_film's_own_edges": {"r²SCAN+rVV10": {"top": {"ionisation_energy": 8.01, "electron_affinity": 3.79}, "bottom": {"ionisation_energy": 8.17, "electron_affinity": 3.94}, "gap": 4.22}, "one-shot HSE06": {"top": {"ionisation_energy": 8.77, "electron_affinity": 3.3}, "bottom": {"ionisation_energy": 8.92, "electron_affinity": 3.45}, "gap": 5.47}, "HSE06": {"top": {"ionisation_energy": 8.78, "electron_affinity": 3.43}, "bottom": {"ionisation_energy": 8.94, "electron_affinity": 3.59}, "gap": 5.35}}, "the_crystal's_edges": {"r²SCAN+rVV10": {"top": {"ionisation_energy": 8.08, "electron_affinity": 3.7}, "bottom": {"ionisation_energy": 8.24, "electron_affinity": 3.86}, "gap": 4.38}, "one-shot HSE06": {"top": {"ionisation_energy": 8.83, "electron_affinity": 3.22}, "bottom": {"ionisation_energy": 8.99, "electron_affinity": 3.37}, "gap": 5.61}, "HSE06": {"top": {"ionisation_energy": 8.87, "electron_affinity": 3.37}, "bottom": {"ionisation_energy": 9.03, "electron_affinity": 3.53}, "gap": 5.51}}}, "r²SCAN+rVV10_structure": {"about": "Coordinations are Hoppe's effective ones, with their weighted bond lengths. An anion's charge is Bader's, with its hydrogens'. A face's anions are those down to 1.2 Å under its outer layer of cations.", "space_group_within_0.05_A": "P1", "its_cut_leaves_two_like_faces": true, "the_crystal": {"coordination": 6.8, "bond_A": 2.148, "bader_charge_e": 2.68, "anions": ["8 O on 3 cations at 2.12 Å, -1.33 e", "8 O on 4 cations at 2.19 Å, -1.35 e"]}, "layers_of_cations_from_the_top": {"coordination": [5.0, 6.7, 6.2, 6.5, 6.8, 5.0], "bond_A": [2.062, 2.153, 2.127, 2.144, 2.165, 2.06], "bader_charge_e": [2.6, 2.67, 2.68, 2.68, 2.67, 2.59]}, "spacings_between_them_A": [2.546, 2.525, 2.678, 2.456, 2.599], "their_changes_from_the_crystal's_percent": [-5.8, 7.1, -1.0, 4.1, -3.9], "each_face's_anions_and_any_foreign_ones_inside": {"top": ["4 O on 2 cations at 1.97 Å, -1.23 e", "1 O on 3 cations at 2.12 Å, -1.35 e", "2 O on 4 cations at 2.27 Å, -1.37 e"], "bottom": ["4 O on 2 cations at 1.97 Å, -1.23 e", "2 O on 3 cations at 2.12 Å, -1.35 e", "1 O on 4 cations at 2.25 Å, -1.38 e"]}, "cell_A": [[5.085, 0.0, 0.0], [0.0, 10.546, 0.0], [0.0, 0.0, 29.2]], "fractional_positions": {"O": "0.3683 0.0844 0.7610; 0.3520 0.3653 0.7544; 0.9389 0.8573 0.7526; 0.5086 0.6321 0.7486; 0.8583 0.1127 0.7009; 0.4350 0.8697 0.6856; 0.0101 0.6336 0.6838; 0.5374 0.3687 0.6722; 0.3710 0.1300 0.6717; 0.0395 0.3915 0.6685; 0.9432 0.8862 0.6600; 0.5075 0.6220 0.6584; 0.0021 0.1239 0.5988; 0.4869 0.9160 0.5966; 0.9882 0.6246 0.5910; 0.5107 0.1619 0.5886; 0.5055 0.4077 0.5844; 0.0058 0.3794 0.5795; 0.4553 0.6828 0.5756; 0.0255 0.8670 0.5724; 0.6247 0.0728 0.5134; 0.1184 0.1883 0.5133; 0.6133 0.5679 0.5089; 0.0774 0.6756 0.4994; 0.5796 0.8346 0.4897; 0.1181 0.4368 0.4881; 0.1140 0.9429 0.4865; 0.6173 0.3268 0.4858; 0.4974 0.1297 0.4225; 0.5732 0.6562 0.4221; 0.9953 0.1241 0.4169; 0.0023 0.3624 0.4110; 0.9883 0.8646 0.4103; 0.0481 0.6165 0.4030; 0.5022 0.3925 0.4022; 0.5056 0.8919 0.3997; 0.4162 0.1606 0.3361; 0.5081 0.6121 0.3361; 0.9188 0.3662 0.3303; 0.9238 0.1100 0.3277; 0.1173 0.8736 0.3274; 0.0077 0.6143 0.3110; 0.6182 0.8430 0.3044; 0.4023 0.3913 0.3001; 0.1143 0.0949 0.2447; 0.9243 0.3640 0.2426; 0.5282 0.6155 0.2416; 0.0848 0.8219 0.2390", "Zr": "0.5413 0.2192 0.7277; 0.1469 0.9822 0.7191; 0.7235 0.7483 0.7124; 0.3098 0.5084 0.7105; 0.7014 0.0331 0.6377; 0.7839 0.4950 0.6316; 0.2392 0.7711 0.6272; 0.2609 0.2816 0.6243; 0.2548 0.0179 0.5471; 0.2636 0.5290 0.5438; 0.7646 0.2476 0.5431; 0.7706 0.7455 0.5408; 0.2590 0.2727 0.4552; 0.7517 0.9873 0.4544; 0.7770 0.5020 0.4504; 0.2679 0.7669 0.4481; 0.7361 0.2339 0.3745; 0.2380 0.0223 0.3726; 0.7733 0.7439 0.3649; 0.2212 0.4819 0.3596; 0.1336 0.2484 0.2826; 0.3166 0.7257 0.2808; 0.7252 0.4904 0.2778; 0.9172 0.9533 0.2744"}}, "notes_on_the_results": {"doubts": ["Any faces with which it leaves its phase are passed over, so its faces needn't be those that it has at other thicknesses.", "It lies on another cut of the crystal than the one that breaks the fewest bonds, on which it ended higher or left its phase. Like films may lie on either cut, and a difference between them can be mainly due to that.", "Though it passes our marks, it may lie between the polar and antipolar phases, so its energy and stress aren't counted as its faces' own.", "It isn't the lowest form, as in the face's smallest cell a film that we count as having left this phase lies 0.25 J/m² lower in r²SCAN+rVV10.", "No barrier towards the lower film was calculated, so this one may only rest on a shoulder on the way there."]}, "run_times": ["a crystal's r²SCAN+rVV10 relaxation in VASP, with steps from PET-MAD, 10 runs (12 to 24 atoms): 274 to 1,537 s each on 16 vCPUs (AMD EPYC, Intel Xeon).", "a search of the faces with the learned potential PET-MAD, 4 runs (36 to 72 atoms): 195 to 559 s each on 16 vCPUs (AMD EPYC).", "a film's r²SCAN+rVV10 relaxation in VASP, with steps from PET-MAD, 12 runs (36 to 72 atoms): 322 to 1,760 s each on 16 vCPUs (AMD EPYC, Intel Xeon).", "relaxations with the learned potential PET-MAD, 12 runs (36 to 72 atoms): 21 to 136 s each on 8 vCPUs (AMD EPYC, Intel Xeon).", "a film's single points in VASP, in r²SCAN+rVV10, r²SCAN, PBEsol and the LDA, with Bader's charges by critic2 (72 atoms): 1,493 s on 16 vCPUs (Intel Xeon).", "a film's one-shot HSE06 single point in VASP, after one in r²SCAN+rVV10 (72 atoms): 887 s on 16 vCPUs (Intel Xeon).", "a film's HSE06 single point in VASP, after one in r²SCAN+rVV10 (72 atoms): 6,660 s on 32 vCPUs (AMD EPYC).", "a crystal's single points in VASP, in r²SCAN+rVV10, r²SCAN, PBEsol and the LDA, with Bader's charges by critic2 (24 atoms): 326 s on 8 vCPUs (AMD EPYC).", "a crystal's one-shot HSE06 single point in VASP, after one in r²SCAN+rVV10 (24 atoms): 156 s on 16 vCPUs (AMD EPYC).", "a crystal's HSE06 single point in VASP, after one in r²SCAN+rVV10, 3 runs (12 to 24 atoms): 826 to 1,197 s each on 32 vCPUs (AMD EPYC, Intel Xeon).", "a crystal's single points in VASP, in r²SCAN+rVV10, r²SCAN, PBEsol and the LDA, with Bader's charges by critic2, 2 runs (12 atoms): 179 to 240 s each on 16 vCPUs (AMD EPYC).", "a crystal's one-shot HSE06 single point in VASP, after one in r²SCAN+rVV10, 2 runs (12 atoms): 171 to 197 s each on 8 vCPUs (AMD EPYC).", "a crystal's r²SCAN+rVV10 relaxation in VASP, with steps from PET-MAD, 2 runs (12 atoms): 330 to 446 s each on 8 vCPUs (Intel Xeon)."]}